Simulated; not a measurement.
{"material": "amorphous SiO₂/largely crystalline HfO₂ with an oxide layer of 75% Sr and 25% Al", "family": "dipole layers between amorphous silica and largely crystalline hafnia", "design": {"dopant": "Al", "codopant": "Sr", "share": 75}, "added_cations_1e14_per_cm2": {"Al": 1.81, "Sr": 5.44}, "method": "Learned potentials made this structure. NEP89 quenched the two films, and PET-MAD relaxed them, and then, with every mass set to 25 u, melted the middle of the stack at 5000 K, held it at 3200 K for 4.5 ps, cooled it to 1400 K in 9 ps and then to 100 K, and relaxed it. r²SCAN at 500 eV (PAW, Γ point, dipole correction) then relaxed it for up to 12 steps, towards 0.12 eV/Å. Atoms tagged 0 stayed where the potentials put them, and those tagged 2 moved as one body. The undoped stacks' and crystalline oxides' values were calculated beforehand in the DFT code, with the same PAW files. A threshold shift is the vacuum step of a blank, which is the same stack with a layer of HfO₂, less this stack's.", "check_against_measurements": "This method missed its check: for six elements, differences between mean shifts were 0.32 V off, where 0.25 was allowed and predicting no change gives 0.44. That supports a large change's direction, and not its size. The other quantities are unchecked. Measured with Al alone, in other stacks: +40 mV for each 10¹⁴/cm² (Suarez-Segovia et al., IEEE Electron Device Letters), and +0.12 V for 0.56 nm of its oxide (Zheng et al., IEEE Transactions on Electron Devices, 2022). Measured with Sr alone, in other stacks: the most negative of five caps of unknown dose (Kirsch et al., Applied Physics Letters, 2008), whose shifts were 0.25 to 0.6 V in size (Sivasubramani et al., VLSI Symposium 2007).", "limits": "There is no silicon channel, gate metal or fixed charge, and the layer was put at the interface by hand. The potentials have no explicit long-range electrostatics. PET-MAD's energies favour large dipoles more than r²SCAN's do, so it probably exaggerates differences between layers. The slab's free faces can set its gap. The melt's height is fixed by an assumed volume for each oxide, which the added thickness mostly repeats.", "note": "This is one small glass. Its step scatters from glass to glass by 0.6 to 1.2 V, depending on the layer, so only the mean of many is a prediction. A state's shares are as the DFT code divides it among the atoms, and another division would give other shares.", "zero_of_the_shifts": "The blank only adds HfO₂ to HfO₂, which should shift nothing, yet its vacuum step lies 0.26 ± 0.05 V from that of the stack with no layer, for an unknown cause. So the zero of these shifts is unsure by about that much, and those from the blank were mostly more negative than the measured ones.", "threshold_shift_of_all_cells_V": {"mean": -0.864, "standard_error": 0.083, "cells": 128, "mean_from_the_stack_with_no_layer": -0.599}, "r2SCAN": {"vacuum_step_hafnia_less_silica_eV": -1.197, "slab_gap_eV": 4.28, "highest_filled_state_shares": {"O": 0.94, "Si": 0.0, "Hf": 0.03, "Al": 0.01, "Sr": 0.02}, "lowest_empty_state_shares": {"O": 0.52, "Si": 0.01, "Hf": 0.35, "Al": 0.01, "Sr": 0.12}, "threshold_shift_V": -0.727, "largest_force_left_eV_per_angstrom": 0.06, "dopants": {"Al": {"effective_coordination_number": 3.9, "oxygen_bond_angstrom": 1.766, "share_of_its_oxygens_on_Si": 0.25, "share_of_its_oxygens_on_Hf": 0.62}, "Sr": {"effective_coordination_number": 4.81, "oxygen_bond_angstrom": 2.486, "share_of_its_oxygens_on_Si": 0.3, "share_of_its_oxygens_on_Hf": 0.65}}, "Si_O_Si_bridges": 45, "oxygens_on_one_Si": 6, "O_O_bonds": 0}, "structure_from_the_learned_potentials": {"cell_angstrom": [10.5, 10.5, 29.0], "elements": "O O O O O Si O Si O O O O Si O Si O Si O Si O O O O Si O Si Si Si O Si O O O Si O Si Si O Si Si O O Si O O Si O Si O O O O O O O Si Si O O O O Si O O O O O O Si O O Si O O O O Hf O Hf Hf Hf Hf O O O O O O O Hf O O O O O O Hf O Hf Hf O O O O O O Hf O O O O Hf O Hf O O O Hf O Hf O O O O Hf O O O O O Hf Hf Hf O O Hf Hf O O Hf O Hf Hf Hf Al Sr O O O O Sr O O O O Sr Sr O Al Sr Sr", "tags": "11101000101010011001111111101001000111111101001000110011101000000100001011211122222121222121112122121111212211212121222222112212221211111211211211111111111111111", "positions_angstrom": [[5.335, 1.281, 10.465], [2.194, 7.804, 9.923], [4.558, 6.969, 10.54], [7.817, 4.798, 8.038], [9.794, 3.59, 12.202], [1.522, 1.25, 6.288], [5.402, 3.393, 7.782], [4.64, 0.647, 6.419], [4.498, 8.576, 14.37], [2.52, 8.545, 5.468], [4.23, 4.48, 9.855], [1.077, 5.396, 6.768], [4.794, 0.11, 9.464], [9.558, 6.74, 8.0], [8.636, 4.002, 6.882], [9.511, 0.852, 9.198], [1.938, 7.15, 11.357], [3.071, 0.876, 6.174], [10.462, 2.067, 8.641], [4.508, 9.445, 11.888], [0.083, 9.025, 13.68], [7.846, 6.852, 9.974], [6.568, 1.603, 12.84], [8.618, 4.087, 11.213], [10.081, 1.05, 11.793], [10.042, 8.328, 12.382], [3.581, 9.139, 13.189], [1.106, 8.886, 6.185], [7.701, 5.229, 11.968], [4.436, 5.568, 5.786], [0.708, 10.421, 5.725], [0.614, 2.678, 10.068], [4.964, 9.688, 5.785], [10.241, 6.297, 6.58], [1.336, 2.779, 5.682], [5.305, 8.333, 10.978], [4.14, 5.485, 11.13], [7.686, 0.255, 10.897], [6.748, 1.52, 11.268], [9.28, 0.192, 10.676], [2.535, 5.656, 11.462], [9.376, 4.816, 9.989], [2.011, 4.146, 6.314], [9.757, 9.192, 10.993], [1.316, 8.785, 7.812], [4.153, 4.334, 8.266], [1.517, 2.441, 12.857], [5.995, 3.208, 6.257], [0.04, 7.7, 5.802], [4.352, 5.691, 7.407], [0.408, 7.085, 11.738], [6.448, 7.771, 11.948], [7.597, 3.036, 6.152], [9.241, 5.176, 5.913], [3.207, 10.139, 9.462], [0.383, 2.445, 11.705], [7.709, 6.842, 11.612], [9.753, 3.099, 7.623], [5.665, 9.236, 9.695], [5.626, 4.54, 5.392], [3.855, 8.33, 7.707], [4.02, 8.399, 6.077], [4.667, 7.1, 5.341], [5.421, 1.825, 5.653], [1.115, 1.322, 7.833], [7.558, 2.916, 10.81], [2.792, 3.655, 7.668], [5.012, 0.698, 8.003], [2.661, 8.774, 8.729], [3.067, 4.83, 5.272], [4.848, 5.132, 12.494], [8.626, 5.834, 8.968], [7.452, 0.363, 18.167], [2.122, 1.713, 15.871], [2.167, 2.032, 23.726], [7.518, 2.873, 17.939], [3.933, 9.56, 19.65], [2.325, 8.326, 19.359], [7.417, 8.43, 23.299], [2.165, 5.843, 22.204], [0.416, 8.431, 23.302], [0.417, 3.179, 23.301], [7.417, 6.956, 21.911], [9.263, 0.324, 20.059], [0.416, 9.681, 21.717], [3.704, 5.592, 18.091], [0.417, 1.708, 21.912], [5.668, 7.285, 23.725], [0.417, 4.431, 21.719], [4.052, 3.318, 15.991], [9.164, 9.724, 23.673], [3.879, 0.305, 18.079], [2.064, 5.557, 20.067], [9.177, 8.305, 19.938], [9.166, 2.032, 23.725], [2.115, 3.032, 19.707], [3.917, 8.429, 23.302], [7.416, 1.707, 21.911], [5.682, 1.548, 18.29], [5.666, 5.843, 22.203], [7.685, 5.386, 17.865], [5.651, 3.065, 19.655], [5.713, 5.524, 20.042], [2.594, 7.958, 12.644], [2.166, 7.283, 23.728], [5.504, 8.405, 19.325], [5.665, 0.594, 22.201], [9.166, 7.283, 23.727], [5.669, 0.325, 20.077], [0.241, 8.066, 17.922], [3.914, 4.429, 21.72], [0.43, 9.418, 19.542], [7.416, 9.68, 21.715], [2.01, 6.75, 18.052], [3.914, 9.679, 21.718], [3.805, 2.851, 17.966], [2.164, 9.724, 23.676], [2.166, 0.594, 22.202], [0.417, 6.958, 21.912], [9.166, 0.595, 22.2], [5.666, 2.034, 23.726], [5.666, 4.475, 23.678], [7.693, 8.098, 17.898], [9.141, 5.592, 20.062], [7.416, 3.179, 23.302], [3.916, 1.707, 21.912], [2.534, 7.52, 16.368], [3.916, 6.956, 21.915], [7.414, 4.43, 21.718], [2.163, 4.474, 23.678], [7.353, 4.259, 19.639], [9.167, 5.844, 22.203], [7.345, 9.341, 19.515], [0.328, 5.488, 17.956], [5.696, 4.59, 15.991], [2.099, 1.591, 18.231], [3.889, 4.308, 19.585], [9.166, 4.473, 23.675], [2.08, 0.345, 19.999], [9.158, 1.596, 18.525], [5.667, 9.725, 23.675], [0.422, 4.195, 19.587], [9.166, 6.893, 18.461], [3.916, 3.179, 23.303], [2.574, 1.681, 14.053], [6.492, 3.826, 13.648], [9.146, 3.053, 19.902], [4.143, 2.442, 14.193], [5.629, 1.82, 16.34], [0.294, 2.775, 17.936], [0.317, 3.76, 15.619], [8.418, 3.879, 15.333], [0.373, 0.267, 17.982], [8.705, 7.466, 12.687], [2.582, 4.517, 15.552], [5.62, 0.336, 14.543], [5.661, 6.822, 17.522], [2.844, 10.47, 13.726], [7.342, 4.101, 16.618], [3.462, 6.308, 14.351], [1.155, 9.426, 15.702]]}, "structure_after_r2SCAN": {"cell_angstrom": [10.5, 10.5, 29.0], "elements": "O O O O O Si O Si O O O O Si O Si O Si O Si O O O O Si O Si Si Si O Si O O O Si O Si Si O Si Si O O Si O O Si O Si O O O O O O O Si Si O O O O Si O O O O O O Si O O Si O O O O Hf O Hf Hf Hf Hf O O O O O O O Hf O O O O O O Hf O Hf Hf O O O O O O Hf O O O O Hf O Hf O O O Hf O Hf O O O O Hf O O O O O Hf Hf Hf O O Hf Hf O O Hf O Hf Hf Hf Al Sr O O O O Sr O O O O Sr Sr O Al Sr Sr", "tags": "11101000101010011001111111101001000111111101001000110011101000000100001011211122222121222121112122121111212211212121222222112212221211111211211211111111111111111", "positions_angstrom": [[5.218, 1.262, 10.482], [2.138, 7.86, 9.937], [4.452, 6.911, 10.437], [7.817, 4.798, 8.038], [9.655, 3.546, 12.213], [1.522, 1.25, 6.288], [5.402, 3.393, 7.782], [4.64, 0.647, 6.419], [4.336, 8.393, 14.376], [2.52, 8.545, 5.468], [4.23, 4.407, 9.854], [1.077, 5.396, 6.768], [4.729, 0.106, 9.451], [9.558, 6.74, 8.0], [8.636, 4.002, 6.882], [9.472, 0.846, 9.098], [1.792, 7.079, 11.279], [3.071, 0.876, 6.174], [10.462, 2.067, 8.641], [4.339, 9.311, 11.894], [-0.048, 9.063, 13.508], [7.792, 6.834, 9.95], [6.521, 1.413, 12.801], [8.484, 4.067, 11.221], [9.837, 1.033, 11.702], [9.915, 8.321, 12.242], [3.422, 8.948, 13.189], [1.106, 8.886, 6.185], [7.562, 5.204, 11.965], [4.436, 5.568, 5.786], [0.708, 10.421, 5.725], [0.543, 2.664, 10.072], [4.964, 9.688, 5.785], [10.241, 6.297, 6.58], [1.336, 2.779, 5.682], [5.167, 8.266, 10.946], [3.983, 5.46, 11.055], [7.56, 0.212, 10.688], [6.666, 1.439, 11.227], [9.157, 0.151, 10.532], [2.354, 5.574, 11.228], [9.295, 4.792, 10.026], [2.011, 4.146, 6.314], [9.648, 9.157, 10.84], [1.316, 8.785, 7.812], [4.153, 4.334, 8.266], [1.312, 2.294, 12.799], [5.995, 3.208, 6.257], [0.04, 7.7, 5.802], [4.352, 5.691, 7.407], [0.252, 7.046, 11.621], [6.306, 7.695, 11.906], [7.597, 3.036, 6.152], [9.241, 5.176, 5.913], [3.147, 10.168, 9.432], [0.204, 2.385, 11.664], [7.59, 6.806, 11.578], [9.753, 3.099, 7.623], [5.554, 9.21, 9.704], [5.626, 4.54, 5.392], [3.855, 8.33, 7.707], [4.02, 8.399, 6.077], [4.667, 7.1, 5.341], [5.421, 1.825, 5.653], [1.115, 1.322, 7.833], [7.424, 2.889, 10.843], [2.792, 3.655, 7.668], [5.012, 0.698, 8.003], [2.661, 8.774, 8.729], [3.067, 4.83, 5.272], [4.605, 5.167, 12.468], [8.626, 5.834, 8.968], [6.93, 0.246, 17.903], [1.78, 1.547, 15.688], [1.626, 1.891, 23.46], [6.976, 2.774, 17.716], [3.404, 9.405, 19.395], [1.788, 8.192, 19.15], [6.876, 8.289, 23.033], [1.625, 5.703, 21.938], [-0.124, 8.29, 23.036], [-0.124, 3.038, 23.035], [6.876, 6.816, 21.645], [8.727, 0.189, 19.779], [-0.125, 9.54, 21.451], [3.208, 5.444, 17.843], [-0.123, 1.567, 21.645], [5.127, 7.144, 23.459], [-0.124, 4.29, 21.452], [3.623, 3.144, 15.786], [8.624, 9.583, 23.406], [3.337, 0.159, 17.835], [1.529, 5.436, 19.793], [8.65, 8.168, 19.672], [8.625, 1.891, 23.459], [1.581, 2.916, 19.454], [3.377, 8.289, 23.036], [6.875, 1.566, 21.645], [5.149, 1.427, 18.109], [5.125, 5.702, 21.937], [7.163, 5.297, 17.606], [5.146, 2.933, 19.472], [5.186, 5.406, 19.778], [2.457, 7.757, 12.629], [1.626, 7.142, 23.461], [4.983, 8.282, 19.046], [5.125, 0.453, 21.935], [8.626, 7.142, 23.46], [5.136, 0.178, 19.821], [-0.25, 7.942, 17.665], [3.374, 4.288, 21.454], [-0.101, 9.294, 19.285], [6.875, 9.54, 21.449], [1.506, 6.604, 17.855], [3.374, 9.539, 21.452], [3.334, 2.709, 17.773], [1.623, 9.584, 23.409], [1.625, 0.454, 21.936], [-0.124, 6.817, 21.646], [8.626, 0.454, 21.934], [5.126, 1.893, 23.46], [5.125, 4.334, 23.411], [7.185, 8.002, 17.614], [8.611, 5.467, 19.79], [6.876, 3.038, 23.036], [3.376, 1.566, 21.646], [2.184, 7.406, 16.228], [3.375, 6.815, 21.649], [6.874, 4.29, 21.452], [1.623, 4.333, 23.412], [6.824, 4.161, 19.385], [8.626, 5.703, 21.936], [6.832, 9.218, 19.241], [-0.187, 5.369, 17.69], [5.224, 4.466, 15.75], [1.593, 1.471, 18.01], [3.384, 4.175, 19.339], [8.625, 4.332, 23.409], [1.549, 0.218, 19.748], [8.636, 1.486, 18.261], [5.126, 9.584, 23.408], [-0.117, 4.067, 19.31], [8.652, 6.783, 18.188], [3.376, 3.038, 23.036], [2.334, 1.459, 13.93], [6.129, 3.667, 13.457], [8.627, 2.918, 19.64], [3.87, 2.276, 13.991], [5.156, 1.668, 16.164], [-0.22, 2.652, 17.655], [-0.12, 3.571, 15.264], [7.962, 3.729, 15.14], [-0.129, 0.145, 17.723], [8.583, 7.482, 12.624], [2.144, 4.324, 15.305], [5.499, 0.15, 14.465], [5.127, 6.765, 17.215], [2.642, 10.256, 13.688], [6.864, 4.0, 16.398], [3.216, 6.127, 14.341], [0.904, 9.355, 15.612]]}, "run_times": ["melt and quench of 2 cells with the learned potential PET-MAD, 64 runs (161 atoms): 2,512 to 5,317 s each on 4 vCPUs (AMD EPYC, Intel Xeon).", "r²SCAN relaxation, 128 runs (161 atoms): 124 to 1,238 s each on 16 vCPUs (AMD EPYC, Intel Xeon).", "HSE06 single point, 4 runs (161 atoms): 548 to 778 s each on 16 vCPUs (AMD EPYC, Intel Xeon)."]}